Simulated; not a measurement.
{"formula": "In2O3", "space_group": "Ia-3", "property": "point defect", "of": {"defect": "P on In's site", "site": ["In", "24d", 0.2839, 0, 0.25]}, "method": {"name": "r²SCAN supercell at one k-point, searched from several starting structures in PBEsol, corrected for its size, and set against HSE06's band edges, with the energies of the states that are stable or nearly so from a larger supercell of 160 atoms", "program": "VASP 6.6.1, with our DFT code for the band edges and the permittivity, and pydefect 0.10.1 for the correction", "known_error": "This sort of defect wasn't checked systematically, but donors' levels deeper than 0.1 eV were 0.4 eV from measured ones on average, and anion vacancies' 0.6 eV; formation energies were 0.5 eV off for Schottky and Frenkel pairs, nearly all in halides, and a like calculation of neutral oxygen vacancies was 0.8 eV off; those tests had no larger supercell."}, "notes": ["Only the nearest neighbours are listed, so longer bonds may be left out. An element's sites are numbered in the order in which the structure lists them. HSE06 often makes so wide a gap too narrow, by a few tenths of an eV or, in the widest, by over 2 eV, so levels may lie further from one edge or both than is given, and one just inside the true gap may be missed. The edges' error also passes into the formation energies of charged states, and of those with a shallow or localised carrier.", "The remaining notes are on the crystal's structure and ground state.", "The gap of an oxide of Zn, Cd, In or tetravalent Sn in r²SCAN is often half the real one."], "caution": "Some of these results are doubtful; see the notes after them.", "values": {"host_band_gap_eV": 2.6, "stable_charges": [2, 1, 0], "further_charges_may_be_stable": true, "transition_levels": [{"charges": "+2/+1", "above_valence_band_eV": 2.5, "below_conduction_band_eV": 0.1, "kind": "shallow donor"}, {"charges": "+1/0", "above_valence_band_eV": 2.57, "below_conduction_band_eV": 0.03, "kind": "shallow donor"}], "formation_energy_with_fermi_level_at_valence_band_top_eV": {"+2": -3.53, "+1": -1.04, "0": 1.53}, "formation_energy_with_fermi_level_in_mid_gap_eV": -0.94, "growth_for_these_energies": {"favours_the_defect": "most", "chemical_potentials_from_elements_at_0_K_eV": {"P": -1.39, "In": -0.03}, "in_equilibrium_with": ["solid InO from Alexandria", "solid In₂O(PO₄) from the Materials Project"]}}, "structure": {"cell": {"a": 10.158}, "sites": [["In", "8a", 0, 0, 0], ["In", "24d", 0.2839, 0, 0.25], ["O", "48e", 0.0954, 0.1402, 0.6321]], "relaxed_in": "r²SCAN", "starting_structure": "a measured one from the Crystallography Open Database"}, "ground_state": {"method": "r²SCAN", "program": "our DFT code", "energy_above_hull_meV_per_atom": 0, "magnetic_order": "none"}, "notes_on_the_results": {"notes": ["Charges from +2 to 0 were calculated, in a supercell of 80 atoms whose images lie 10.2 Å apart. There, at one mean-value k-point, away from Γ, VASP relaxed 23 defect structures with PBEsol, and then, with r²SCAN, the best at each charge that the defect held. A relaxation stops, often at its first step in the second functional, once it is predicted to gain under 4 meV more in the first or 8 meV in the second, and that gain is counted. One that runs out of steps may have up to 50 meV left. The size correction (after Kumagai and Oba) uses a static permittivity of 10.5. Each of two sites of In had its own search through the charges. The numbers here are for the site In2, on which the defect costs least in r²SCAN, to within 0.05 eV, at a charge of +2.", "Aligned by the mean electrostatic potential, HSE06's valence-band top lies 0.72 eV below r²SCAN's, and its conduction-band bottom 0.21 eV above r²SCAN's, whose gap is 1.66 eV with the supercell's settings. Unless it is said below, a deep level stays put while those edges move, so its depth changes by that edge's shift.", "With r²SCAN, VASP also relaxed the states that are stable or nearly so in a larger supercell, of 160 atoms whose images lie 14.4 Å apart, and corrected them likewise. That changed their energies by −0.12 eV at +2. The results include those changes, while the structures and any other state's energy are the first cell's. Counting from the valence-band top, the first cell alone gave (+2/+1) shallow, about 0.1 eV from the conduction-band bottom by a hydrogen-like model; (+1/0) shallow, about 0.026 eV from the conduction-band bottom by a hydrogen-like model. A still larger cell might move the formation energy by up to as much again, either way.", "The level (+2/+1) is shallow: no deeper state of its electron was found by a search that began in PBEsol, and a hydrogen-like model with a calculated band mass of 0.21 free-electron masses binds it by roughly 0.1 eV. The level (+1/0) is shallow: no deeper state of its electron was found by a search that began in PBEsol, and a hydrogen-like model with a calculated band mass of 0.21 free-electron masses binds it by roughly 0.026 eV.", "At a charge of +2, it has 4 O at 1.56 to 1.58 Å, where In had 6 O at 2.14 to 2.23 Å (of which 2 O are now 2.79 Å away), and lies 0.4 Å off the site, and 2 O atoms have moved 0.8 Å towards the defect's site.", "No run was made at a negative charge, since the search stops where PBEsol shows no level of the defect's own for more electrons, so such a state isn't ruled out.", "The levels on the other site are only for information, and are from r²SCAN's energies in the first supercell, counted from HSE06's valence-band top. On In1 it costs 1.05 eV more in mid-gap, and has (+2/+1) shallow, about 0.1 eV from the conduction-band bottom by a hydrogen-like model; (+1/0) shallow, about 0.026 eV from the conduction-band bottom by a hydrogen-like model.", "O₂ is taken as no richer than at 1000 K and 1 bar, and all else is at 0 K. With the Fermi level less than 1.77 eV above the valence-band top its energy is below zero, so it would form until it had pushed the Fermi level back.", "The functionals r²SCAN and HSE06 agree that this defect can turn positive (a donor level), and that it is stable at a charge of +2, +1 and 0. A level counts here however deep it is, and needn't dope the crystal. Further charges may be stable in each. Of the levels that can be compared, (+2/+1) differs most: r²SCAN and HSE06 make it shallow by the same hydrogen-like model, and differ by under 1% of the gap. These results aren't independent: the hybrid starts from r²SCAN's structures and spins and tries no other charge, and r²SCAN takes HSE06's band edges. The defect wasn't calculated in DD-RSH-CAM.", "Across a series of dopants on In's site in this crystal, r²SCAN and HSE06 mostly agree on the trend of the levels that both give as values. Among 13 dopants, 40 pairs of those levels have the same charges and lie at least 5% of the gap apart in some functional, and both put 38 of these pairs in the same order. That leaves out any level that one of them doesn't settle, on which they may agree less. On whether a dopant can turn positive, negative, both or neither anywhere in the gap, they agree for 12 of the 14 whose stable charges both give. DD-RSH-CAM has too few of those levels to be compared."]}, "run_times": {"this_property": ["Our DFT code, r²SCAN single point (40 atoms, 3×3×3 k-mesh): 7 s on 4 vCPUs (AMD EPYC).", "Our DFT code, HSE06 single point with band energies (40 atoms, 3×3×3 k-mesh, bands at 4 k-points): 1.7 min on 32 vCPUs (AMD EPYC).", "Our DFT code, r²SCAN single point with band energies (40 atoms, 32 k-points, bands at 4 k-points): 18 s on 4 vCPUs (AMD EPYC).", "Our DFT code, r²SCAN DFPT Γ-point phonons, permittivity and Born charges with their ground state (40 atoms, 3×3×3 k-mesh, further k-points of its own for the field's response): 2.6 min on 16 vCPUs (AMD EPYC).", "pydefect, finite-size charge corrections, 14 runs: 2 to 3 s each on 4 vCPUs (Intel Xeon), summing to 30 s.", "Its runs, timed or not, include those on the perfect crystal, and any on an element, but not those behind its hull of competing phases."]}}